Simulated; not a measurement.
{"formula": "CaCrO4", "space_group": "I4_1/amd", "property": "point defect", "of": {"defect": "interstitial Ca"}, "method": {"name": "HSE06 supercell at one k-point, with the atoms held where r²SCAN left them after a search in PBEsol, and corrected for its size", "program": "VASP 6.6.1, with our DFT code for the band gap and the permittivities, and pydefect 0.10.1 for the correction"}, "notes": ["Charges from +2 to 0 were calculated, in a supercell of 48 atoms whose images lie 9.6 Å apart. There, at one mean-value k-point, away from Γ, VASP relaxed seven defect structures with PBEsol, and then, with r²SCAN, the best at each charge that the defect held. A relaxation stops, often at its first step in the second functional, once it is predicted to gain under 4 meV more in the first or 8 meV in the second, and that gain is counted. One that runs out of steps may have up to 50 meV left. The size correction (after Kumagai and Oba) uses a static permittivity of 7.0 to 9.9 by axis.", "Each charge's spin was chosen at a k-point that splits degenerate levels, and in PBEsol unless another came close there, so a higher one may be the true one. Only its likeliest places were calculated, so a lower one may have been missed. Only the nearest neighbours are listed, so longer bonds may be left out.", "The remaining notes are on the crystal's structure and ground state.", "In a chromate or an alkali metal's vanadate, the gap in r²SCAN can be too wide, as four were by 15 to 23% in our tests."], "caution": "Some of these results are doubtful; see the notes after them.", "values": {"host_band_gap_eV": 3.69, "stable_charges": [2, 1, 0], "further_charges_may_be_stable": true, "transition_levels": [{"charges": "+2/+1", "above_valence_band_eV": 2.5, "below_conduction_band_eV": 1.19}, {"charges": "+1/0", "above_valence_band_eV": 2.6, "below_conduction_band_eV": 1.1}]}, "structure": {"origin_choice": 2, "cell": {"a": 7.23, "c": 6.254}, "sites": [["Ca", "4a", 0, 0.75, 0.125], ["Cr", "4b", 0, 0.25, 0.375], ["O", "16h", 0, 0.0702, 0.2154]], "relaxed_in": "r²SCAN", "starting_structure": "a measured one from the Crystallography Open Database"}, "ground_state": {"method": "r²SCAN", "program": "our DFT code", "energy_above_hull_meV_per_atom": 0, "magnetic_order": "none"}, "notes_on_the_results": {"notes": ["VASP then ran HSE06 on three of the defect's structures and on the perfect cell, with the atoms held. Those are the states that were stable in r²SCAN or might become so, and the hybrid hasn't tested any other charge. The valence-band top is the perfect cell's highest level, moved by r²SCAN's step from its k-point to the true top, and the gap of 3.7 eV is HSE06's by our DFT code.", "As the Fermi level rises through the gap, the defect's charge goes from +2 to +1, then 0. (+2/+1) lies 2.50 eV above the valence-band top and 1.19 eV below the conduction-band bottom. (+1/0) lies 2.60 eV above the valence-band top and 1.10 eV below the conduction-band bottom. No negative state was found to be stable in the gap.", "Counting from the valence-band top, the study from r²SCAN's energies, in the same gap, has (+2/+1) at 2.46 eV; (+1/0) at 3.11 eV.", "At a charge of +2, it has 6 O at 2.22 to 2.38 Å. At a charge of +1, with one unpaired electron and 64% of the atoms' spin on one Cr, it has 6 O at 2.21 to 2.36 Å. At a charge of 0, with two unpaired electrons and 84% of the atoms' spin on two Cr, it has 6 O at 2.19 to 2.35 Å.", "At a charge of +1, HSE06 leaves a force of 1.9 eV/Å, net of any in the perfect cell, on an atom, so that state might gain up to some tenths of an eV by relaxing.", "No run was made at a negative charge, since the search stops where PBEsol shows no level of the defect's own for more electrons, so such a state isn't ruled out.", "The charge +1 is stable by only 0.05 eV, which is within this method's error, so it may not be stable at all. In such a compound of Cr, HSE06's gap may be too wide as well as too narrow, and the levels' depths err with it."], "on_the_method": {"known_error": "This sort of defect wasn't checked systematically, but donors' levels deeper than 0.1 eV were 0.3 eV from measured ones on average, and anion vacancies' 0.5 eV."}}, "run_times": {"this_property": ["Our DFT code, r²SCAN single point (12 atoms, 4×4×4 k-mesh): 8 s on 4 vCPUs (Intel Xeon Platinum 8488C).", "Our DFT code, HSE06 single point (12 atoms, 4×4×4 k-mesh): 18 s on 16 vCPUs (Intel Xeon).", "Our DFT code, r²SCAN single point with band energies (12 atoms, 5×5×5 k-mesh, bands at 4 k-points): 8 s on 4 vCPUs (Intel Xeon).", "Our DFT code, r²SCAN DFPT Γ-point phonons, permittivity and Born charges with their ground state (12 atoms, 5×5×5 k-mesh, further k-points of its own for the field's response): 21 s on 16 vCPUs (AMD EPYC).", "pydefect, finite-size charge corrections, 8 runs: 2 s each on 4 vCPUs, summing to 16 s.", "Its runs, timed or not, include those on the perfect crystal, and the semilocal search for the defect's structures."]}}